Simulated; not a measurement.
{"formula": "AgGa2S4", "space_group": "P-42m", "property": "orbital make-up of the electronic states", "method": {"name": "r²SCAN, with Löwdin's projections of the states", "program": "our DFT code", "known_error": "In our tests on 61 crystals, our DFT code and VASP agreed within 0.05 eV on a centre and 1 point on a share nine times in ten, but another choice of orbitals often changes a share by 10 to 60% of itself, and typically moves a centre by 0.1 eV, or by 0.3 for an early metal's d and 0.7 for a metal's p."}, "notes": ["Our DFT code projects the states on free atoms' orbitals, made orthogonal by Löwdin's method, and our own script averages over energy, so counts and shares are approximate.", "A shell's centre is the mean energy of the middle 80% of its filled states, over all its element's atoms, and its marks are the means around their 10% and 90% points. Its count includes its share of the bonds, so a formally empty shell has one too.", "Energies are from the Fermi level, and states are counted down to −12 eV, or −17 for Ga 4s, Ga 4p and S 3p. A shell may have gaps between its marks, so its centre is a mean and needn't be a level. Weight in a distant band can pull a mark far out, and the centre too.", "Densities of states are of both spins, and are converged to about 5%, except beside narrow peaks and in dips. Those at the Fermi level are averaged over about 0.1 eV, so beside a steep edge they take in its tail.", "The rest of the states lies in shells that aren't named, such as most elements' outer s, or in no orbital, as between the atoms. Most metals' empty p shells aren't projected on, so their neighbours' counts and shares take in part of that weight."], "caution": "The crystal's structure or ground state is in some doubt; see the notes after the results.", "structure": {"cell": {"a": 5.063, "c": 6.052}, "sites": [["Ag", "1a", 0, 0, 0], ["Ga", "2f", 0.5, 0, 0.5], ["S", "4n", 0.2669, 0.2669, 0.2669]], "relaxed_in": "r²SCAN", "starting_structure": "a calculated one from the Alexandria database"}, "values": {"filled_shells": {"Ag 4d": {"electrons_per_atom": 9.7, "centre_eV": -3.37, "lower_mark_eV": -4.4, "upper_mark_eV": -1.3}, "Ga 4s": {"electrons_per_atom": 0.9, "centre_eV": -7.75, "lower_mark_eV": -13.6, "upper_mark_eV": -4.4}, "Ga 4p": {"electrons_per_atom": 1.7, "centre_eV": null, "lower_mark_eV": null, "upper_mark_eV": -1.9}, "S 3p": {"electrons_per_atom": 4.6, "centre_eV": -2.71, "lower_mark_eV": -5.6, "upper_mark_eV": -0.6}}, "states_at_the_fermi_level_per_eV_per_atom": 0.58, "mean_states_per_eV_per_atom_in_ranges_from_the_fermi_level": {"−1.5 to 0 eV": 0.56, "−0.3 to 0 eV": 0.59, "0 to 0.3 eV": 0.46, "0 to 1.5 eV": 0.095}, "shares_at_the_fermi_level_percent": {"S 3p": 82, "Ag 4d": 14, "Ga 4p": 1, "the rest": 3}, "states_at_the_fermi_level_per_eV_per_atom_of_its_element": {"Ag 4d": 0.56, "Ga 4s": 0.004, "Ga 4p": 0.027, "S 3p": 0.84}}, "ground_state": {"method": "r²SCAN", "program": "our DFT code", "energy_above_hull_meV_per_atom": 98, "magnetic_order": "ferromagnetic", "kind_of_order_is_decided_in_this_method": false}, "notes_on_the_results": {"notes": ["Part of Ga 4p lies far down, among the s bands, which pull its lower mark down to −13.0 eV, and can pull its centre too, which comes out at −6.28 eV, so neither is given as a value.", "Within 1.5 eV of the Fermi level the density of states, per eV and atom and averaged over about 0.1 eV, is highest (0.81) at the lower end of that range. Within 1.5 eV of the Fermi level it is lowest (0.000) at +1.40 eV.", "The remaining notes are on the crystal's structure and ground state.", "The magnetic order is undecided, since no order with opposed spins was tried. DFT often gives a metal weak moments that the real one lacks, so this one's may not be real."]}, "run_times": {"this_property": ["Our DFT code, r²SCAN single point with density of states, 2 runs (7 atoms, 1,859-point k-mesh for the density of states, spin-polarised): 17 s (294 k-points) and 48 s (1,089 k-points) on 16 vCPUs (AMD EPYC)."]}}